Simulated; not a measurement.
{"formula": "TaIrCuGa", "space_group": "F-43m", "property": "relaxed structure and formation energy", "method": {"name": "r²SCAN", "program": "dft", "known_error": "On alloys and other crystals with few anions or none in our tests, it missed measured formation enthalpies by 0.05 eV per atom and volumes by 1.5% on average. Its competing phases and elements may have used any of our builds. Put on one zero, their energies agreed within 0.13 meV per atom in nine of ten, but about one magnetic run in fifty ended in another state."}, "notes": ["A learned potential took the relaxation's first steps, and DFT finished it. No distortion of lower symmetry was looked for, except any that an order of spins or orbitals brings, so the crystal may be unstable against one.", "The values with spin–orbit coupling rest on a further run, with no atom moved. All the others leave it out.", "The hull is built from a list of measured and predicted phases of these elements, in the same method. Most of those were relaxed by a learned potential and then loosely by DFT, which in a few left the potential's cell as it was.", "In our tests the cohesive energies of 22 transition metals missed by 0.4 eV per atom on average, and a compound carries its elements' errors in proportion.", "The formation energy is relative to bcc Ta, fcc Ir, fcc Cu and α-Ga.", "Our list of phases has no other structure of this formula, so none was compared.", "In an intermetallic compound, boride, carbide or silicide of a transition metal, the gap in r²SCAN can be too wide as well as too narrow."], "caution": "Some of these results are doubtful; see the notes after them.", "structure": {"cell": {"a": 6.154}, "sites": [["Ta", "4a", 0, 0, 0], ["Ir", "4c", 0.25, 0.25, 0.25], ["Cu", "4d", 0.75, 0.75, 0.75], ["Ga", "4b", 0.5, 0.5, 0.5]], "relaxed_in": "r²SCAN", "before_relaxation": {"source": "a calculated one from the Open Quantum Materials Database", "space_group": "F-43m", "cell": {"a": 6.205}, "sites": [["Ta", "4a", 0, 0, 0], ["Ir", "4c", 0.25, 0.25, 0.25], ["Cu", "4d", 0.75, 0.75, 0.75], ["Ga", "4b", 0.5, 0.5, 0.5]]}}, "values": {"formation_energy_eV_per_atom": -0.382, "energy_above_hull_meV_per_atom": 78, "cohesive_energy_eV_per_atom": 5.84, "band_gap_eV": 0.55, "gap_is_direct": false, "least_direct_gap_eV": 1.22, "density_g_per_cm3": 14.43, "volume_Å3_per_atom": 14.57, "magnetic_order": "none", "formation_energy_with_spin_orbit_eV_per_atom": -0.383, "band_gap_with_spin_orbit_eV": 0.53, "least_direct_gap_with_spin_orbit_eV": 1.05, "dimensions_of_bonding": 3, "is_polar": false, "nearest_neighbours_Å": {"Ir–Ga": 2.66, "Ta–Cu": 2.66}, "neighbours": {"Ta": "4 Cu at 2.66 Å, 4 Ir at 2.66 Å and 6 Ga at 3.08 Å", "Ir": "4 Ga at 2.66 Å, 4 Ta at 2.66 Å and 6 Cu at 3.08 Å", "Cu": "4 Ta at 2.66 Å, 4 Ga at 2.66 Å and 6 Ir at 3.08 Å", "Ga": "4 Ir at 2.66 Å, 4 Cu at 2.66 Å and 6 Ta at 3.08 Å"}, "lowest_mixture_of_other_formulas": [{"formula": "TaIrGa", "space_group": "P-62m", "share_of_atoms": 0.75, "formation_energy_eV_per_atom": -0.614, "structure_is_from": "OQMD"}, {"formula": "Cu", "share_of_atoms": 0.25}], "energy_above_that_mixture_meV_per_atom": 78}, "notes_on_the_results": {"notes": ["With a gap as narrow as this crystal's, r²SCAN can put the wrong valley lowest, as it does in Ge.", "In a separate calculation of its elastic constants at 0 K, a strain lowered the structure's energy, so it came out mechanically unstable. These values are for it undistorted.", "No moments survive from a start with parallel spins.", "The band gap is indirect, from L to X. The least direct gap lies at a point near k = (0.67, 0.67, 0). Here k is in the reciprocal axes of the conventional cell."]}, "run_times": {"relaxation_and_ground_state": ["The learned potential PET-MAD, first guess at the structure, which DFT may not use (4 atoms): 14 s on 4 vCPUs (AMD EPYC).", "r²SCAN single point, 4 runs (4 atoms): from 5 s (6×6×6 k-mesh) to 8 s (9×9×9 k-mesh) on 4 vCPUs (AMD EPYC), summing to 27 s.", "r²SCAN relaxation (4 atoms, 7×7×7 k-mesh, 4 steps): 7 s on 4 vCPUs (AMD EPYC).", "r²SCAN single point with band energies, 2 runs (4 atoms, 7×7×7 k-mesh): 7 s (bands at 13 k-points) and 8 s (bands at 74 k-points) on 4 vCPUs (AMD EPYC).", "r²SCAN+SOC single point with band energies (4 atoms, 6×6×6 k-mesh, bands at 10 k-points): 9 s on 4 vCPUs (AMD EPYC).", "Together these used 4.8 vCPU-minutes."]}}